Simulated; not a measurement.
{"formula": "Sc4NiRu2Zn", "space_group": "R-3m", "property": "optical response and colour of a metal", "method": {"name": "r²SCAN", "program": "dft", "known_error": "In our tests on 21 metals, its reflectance near 633 nm missed the measured one by 4 percentage points in the median, but by 19 to 28 in copper, TiN and AuAl₂, and in an earlier test by 38 in VN."}, "notes": ["The spectrum is that of independent particles, without local fields or spin–orbit coupling. The free electrons' damping isn't calculated, but taken as 0.1 eV. The transitions between bands are smeared by 0.1 eV, and their lifetimes, which would smooth peaks and dips, are left out.", "A reflectance is a flat surface's at normal incidence, and the colour is that of its mirror reflection in daylight. They and ε are means over polarisations. The film is free-standing and has that mean ε, and the sunlight is AM1.5G. The sphere is far smaller than the wavelength, and a value for a range is a mean over photon energy. The dip is the lowest clear local minimum from 390 to 750 nm, and its place is only rough.", "The lowest plasmon is taken as the first energy at which ε₁ rises through zero with an ε₂ under 2, or under 5 if that zero is sharp. The strongest peak of energy loss can lie far higher. Over 8 eV ε₁ often grazes zero, so the plasmon can be many eV wide, and another zero could have counted. Its energy hasn't been tested against measurement."], "structure": {"cell": {"a": 4.535, "c": 22.279}, "sites": [["Sc", "6c", 0, 0, 0.1219], ["Sc", "6c", 0, 0, 0.3727], ["Ni", "3a", 0, 0, 0], ["Ru", "6c", 0, 0, 0.2496], ["Zn", "3b", 0, 0, 0.5]], "relaxed_in": "r²SCAN", "starting_structure": "a calculated one from the Alexandria database"}, "values": {"unscreened_plasma_energy_of_free_electrons_eV": 4.41, "least_unscreened_plasma_energy_over_polarisations_eV": 4.35, "polarisation_of_plasmon_and_onset": "none, as they are those of the mean ε", "lowest_plasmon_eV": 13.56, "interband_onset_eV": null, "reflectance_percent": {"450 nm": 42, "550 nm": 43, "633 nm": 46, "650 nm": 48}, "permittivity_at_633_nm": {"ε1": -0.83, "ε2": 11}, "dip_in_reflectance": {"wavelength_nm": 520, "reflectance_percent": 40}, "interband_ε2": {"0.5 eV": 84, "0.75 eV": 53, "1 eV": 47, "1.25 eV": 29, "1.5 eV": 15, "2 eV": 11, "3 eV": 14, "5 eV": 9.7}, "plasmonic_quality_−ε1/ε2_at_633_nm": 0.07, "colour_CIELAB": {"L*": 71, "a*": 4, "b*": 1, "C*": 4}, "sunlight_absorbed_by_an_opaque_piece_percent": 41, "daylight_through_a_10_nm_film_percent": 36, "width_of_hyperbolic_range_eV": 0.0, "absorption_of_a_small_sphere_in_water_um2_per_um3": {"400 to 700 nm": 17, "700 to 1350 nm": 6.1}, "mean_interband_ε2_from_800_to_2500_nm": 43}, "ground_state": {"method": "r²SCAN", "program": "dft", "energy_above_hull_meV_per_atom": 26, "magnetic_order": "none"}, "notes_on_the_results": {"notes": ["The mean ε₁ first rises through zero at 2.02 eV, but with an ε₂ of 12 that is too damped to count as a plasmon. The lowest zero that is sharp, or has little loss, is the plasmon at 13.56 eV.", "Up to 8 eV, the mean ε₂ of the transitions between bands has a local peak of 17 at 3.8 eV. It is already over 1 at 0.3 eV, the lowest energy that is looked at, so no onset is given. A clear window, in which it stays under 1 just above the plasmon, is looked for only where the plasmon lies under 5 eV.", "At 633 nm, depending on the polarisation, it reflects 47% across c and 43% along c, a contrast of 5 points by the unrounded values.", "The absorption of a small sphere of it in water has no strong, clear peak between 0.5 and 5 eV, but rises to 53 μm² per μm³ by 5 eV. The sphere's plasmon needs ε₁ near −3.5 and a small ε₂.", "From 1.97 eV to 2.08 eV, ε₁ is negative for one polarisation and positive for another, and that is the widest of several such stretches. But to count as hyperbolic it has to be larger in size than ε₂ in both, and no such range is 0.05 eV wide. Within that stretch it comes nearest at 2.00 eV, where ε is −0.69 + 12i across c and 0.74 + 10i along c."]}, "run_times": {"this_property": ["r²SCAN single point with independent-particle optics (8 atoms, 500 k-points, 129 bands, k·p interpolation between the k-points): 67 s on 4 vCPUs (AMD EPYC)."]}}